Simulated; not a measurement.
{"formula": "CuScO2", "space_group": "P6_3/mmc", "property": "band gap's change with temperature", "method": {"name": "the non-adiabatic theory of Allen, Heine and Cardona, with r²SCAN's electrons and harmonic phonons from displaced atoms in a supercell, and a learned potential's thermal expansion", "program": "VASP 6.6.1, with our DFT code for the Born charges, the electronic permittivity and the expansion's effect on the gap; UPET 0.3.1 for the learned potentials; phonopy 4.13.0 to test the phonons; and our own scripts for the force constants, the longest polar waves, Fröhlich's estimate and the expansion", "known_error": "In our tests on tetrahedral group IV, III–V and II–VI semiconductors, 12 slopes near 300 K were typically 12% off measurement, mostly too gentle, and 15 zero-point shifts 40% off (most against the values in Miglio et al., arXiv:2011.12765), mostly too large in size, but other crystals may err far more: in LiH the method missed nearly all of the gap's measured fall from 0 to 300 K."}, "notes": ["Each shift, and each change of the cell, is from the static crystal, whose atoms are at rest. A band edge's shift is positive upward in energy. The edges' wave vectors are the ground state's, and a real or warm crystal may order its valleys otherwise. Excitons, spin–orbit coupling and the phonons' anharmonicity are left out.", "The thermal expansion is by the quasi-harmonic approximation to first order, in the learned potential PET-MAD, on a structure that the potential relaxed and DFT didn't. Its strains are put on the cell that is given, and DFT gives their effect on the gap.", "Such potentials' expansions are typically 10 to 20% off measurement, and sometimes far more, and they often err on which axis expands more.", "The phonons were calculated in one supercell, of 72 atoms and with one wave vector for its electrons, and interpolated to a mesh of 24×24×8, with a correction for longer polar waves.", "A broadening of the levels by 20 meV leaves the polar phonons' part of the slope unsure by about 20%, and usually too steep.", "The real gap of some compounds of Cu widens with warming. If this is such a crystal, even the slope's sign may be wrong. After our tests, and with our DFT code, this method gave PbTe +0.03 meV/K in all and −0.08 at a fixed lattice, against a measured +0.3 to +0.5 (quoted in arXiv:1809.02643).", "Fröhlich's binding, αħω, is what the field of the polar phonons alone would give a carrier at its band edge, and is only for comparison. Its mass is the square of the mean of √m over directions and over the edge's bands, a polar phonon's energy from the edge.", "The gap at 300 K is the ground state's gap plus the shift, so it has that gap's error.", "The remaining notes are on the crystal's structure and ground state.", "r²SCAN binds monovalent Cu in oxides too weakly against divalent Cu and the metal, by about 0.1 eV for each Cu atom in our test against measurement. So it makes Cu₂O unstable against CuO and Cu, though the real one is stable.", "r²SCAN puts Cu's and Ag's filled d levels too high, so such a compound's gap is typically 0.8 to 1.5 eV too narrow, and can close."], "caution": "Some of these results are doubtful; see the notes after them.", "values": {"slope_at_300_K_meV_per_K": -0.42, "zero_point_shift_meV": -291, "shift_at_300_K_meV": -373, "change_from_0_to_300_K_meV": -82, "band_gap_at_300_K_in_r²SCAN_eV": 2.2, "by_vibrations_at_a_fixed_lattice": {"slope_at_300_K_meV_per_K": -0.42, "zero_point_shift_meV": -290, "shift_at_300_K_meV": -372}, "by_thermal_expansion": {"slope_at_300_K_meV_per_K": 0.0, "zero_point_shift_meV": -1, "shift_at_300_K_meV": 0}, "valence_edge_at_a_fixed_lattice": {"at": "H", "slope_at_300_K_meV_per_K": 0.08, "zero_point_shift_meV": 164, "shift_at_300_K_meV": 179}, "conduction_edge_at_a_fixed_lattice": {"at": "M", "slope_at_300_K_meV_per_K": -0.34, "zero_point_shift_meV": -126, "shift_at_300_K_meV": -193}, "frohlich_coupling": {"hole": 3.4, "electron": 1.4}, "frohlich_binding_meV": {"hole": 235, "electron": 97}, "frohlich_mass_m_e": {"hole": 6.4, "electron": 1.1}, "mean_electronic_permittivity": 5.5, "mean_static_permittivity": 12.0, "mean_polar_phonon_meV": 69, "mean_phonon_meV": 43, "rms_displacement_along_one_axis_pm": {"O": {"0 K": 5.2, "300 K": 7.7}, "Sc": {"0 K": 4.2, "300 K": 7.6}, "Cu": {"0 K": 5.2, "300 K": 12.2}}, "volume_change_in_a_learned_potential_percent": {"0 K": 0.68, "300 K": 0.82}, "axes_change_at_300_K_in_a_learned_potential_percent": {"a": 0.31, "c": 0.19}}, "measured": ["Measured on CuScO2 (phase not stated): optical gap 3.3 eV.", "Measured on ScCuO2 (3-layer polytype, R-3m): optical gap 3.88 eV (powder, UV-vis absorption spectra)."], "structure": {"cell": {"a": 3.216, "c": 11.351}, "sites": [["Cu", "2c", "1/3", "2/3", 0.25], ["Sc", "2a", 0, 0, 0], ["O", "4f", "1/3", "2/3", 0.0895]], "relaxed_in": "r²SCAN", "starting_structure": "a measured one from the Crystallography Open Database"}, "ground_state": {"method": "r²SCAN", "program": "our DFT code", "energy_above_hull_meV_per_atom": 12, "band_gap_eV": 2.57, "magnetic_order": "none"}, "notes_on_the_results": {"notes": ["The crystal distorts, or has imaginary modes at rest or under a slight strain, in the learned potential PET-OMAD, which relaxes the structure in place of DFT.", "A second learned potential, PET-OMat, gives its own expansion, likewise of a structure that it relaxed, which moves the gap by −2 meV at 0 K and −5 meV at 300 K, with a slope of −0.013 meV/K.", "Halving that mesh moves the shifts at 0 and 300 K by 2 and 3 meV, and the slope by 0.01 meV/K.", "Another valley lies close to the valence edge, and may shift differently.", "In VASP's runs for the vibrations, the gap between the wave vectors of the ground state's edges is 2.62 eV before any shift."]}, "run_times": {"this_property": ["Our DFT code, r²SCAN single point, 8 runs (8 atoms): from 5 s (243 k-points) to 10 s (576 k-points) on 4 vCPUs (AMD EPYC), summing to 70 s.", "Our DFT code, r²SCAN DFPT permittivity and Born charges with their ground state (8 atoms, 243 k-points, further k-points of its own for the field's response): 7 s on 16 vCPUs (AMD EPYC).", "The learned potential PET-OMAD, relaxation, and quasi-harmonic phonons in supercells (8-atom unit cell): 2.4 min on 4 vCPUs (AMD EPYC).", "The learned potential PET-MAD, relaxation, and quasi-harmonic phonons in supercells (8-atom unit cell): 2.7 min on 4 vCPUs (AMD EPYC).", "Our DFT code, r²SCAN single point with band energies, 9 runs (8 atoms, 98 k-points): from 6 s to 8 s (both of those: bands at 45 k-points) on 4 vCPUs (AMD EPYC), summing to 62 s.", "The learned potential PET-OMat, relaxation, and quasi-harmonic phonons in supercells (8-atom unit cell): 2.4 min on 4 vCPUs (AMD EPYC)."]}}